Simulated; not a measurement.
{"formula": "BiMgInBr6", "space_group": "P-31c", "property": "relaxed structure and formation energy", "method": {"name": "r²SCAN+rVV10", "program": "dft"}, "notes": ["A learned potential took the relaxation's first steps, and DFT finished it. No distortion of lower symmetry was looked for, except any that an order of spins or orbitals brings, so the crystal may be unstable against one.", "The values with spin–orbit coupling rest on a further run, with no atom moved. All the others leave it out. In our tests on four compounds of Pb, formation energies lay 0.12 eV per atom below measured enthalpies on average without the coupling, and 0.03 below with it.", "The hull is built from a list of measured and predicted phases of these elements, in the same method. Most of those were relaxed by a learned potential and then loosely by DFT, which in a few left the potential's cell as it was.", "Without spin–orbit coupling, which lowers free atoms of Tl, Pb, Bi and Po, the cohesive energy is too high.", "Through its 6 Br, Bi shares edges with 3 Mg, and corners with 6 In. Through its 6 Br, Mg shares edges with 3 Bi, and corners with 6 In. Through its 6 Br, In shares corners with 6 Bi and 6 Mg.", "Our list of phases has no other structure of this formula, so none was compared.", "Without spin–orbit coupling, the gap in r²SCAN+rVV10 of a compound of Pb, Bi or Po can be far wider than the real one, as it is in PbTe and Bi₂Te₃.", "With spin–orbit coupling a gap in r²SCAN+rVV10 is usually too narrow, so it needn't be nearer the real one than the gap without."], "structure": {"cell": {"a": 7.153, "c": 13.812}, "sites": [["Bi", "2c", "1/3", "2/3", 0.25], ["Mg", "2d", "2/3", "1/3", 0.25], ["In", "2b", 0, 0, 0], ["Br", "12i", 0.0198, 0.3786, 0.6343]], "relaxed_in": "r²SCAN+rVV10", "before_relaxation": {"source": "a calculated one from the Alexandria database", "space_group": "P-31c", "cell": {"a": 7.248, "c": 14.48}, "sites": [["Bi", "2c", "1/3", "2/3", 0.25], ["Mg", "2d", "2/3", "1/3", 0.25], ["In", "2b", 0, 0, 0], ["Br", "12i", 0.0192, 0.3775, 0.6392]]}}, "values": {"formation_energy_eV_per_atom": -1.07, "energy_above_hull_meV_per_atom": 68, "cohesive_energy_eV_per_atom": 2.84, "band_gap_eV": 2.62, "gap_is_direct": false, "least_direct_gap_eV": 2.72, "density_g_per_cm3": 4.49, "volume_Å3_per_atom": 34.0, "magnetic_order": "none", "formation_energy_with_spin_orbit_eV_per_atom": -1.025, "band_gap_with_spin_orbit_eV": 1.7, "least_direct_gap_with_spin_orbit_eV": 1.75, "dimensions_of_bonding": 3, "is_polar": false, "nearest_neighbours_Å": {"Mg–Br": 2.68, "Bi–Br": 2.87, "In–Br": 3.23}, "neighbours": {"Bi": "6 Br at 2.87 Å [BiBr₆ octahedron, angles 81 to 97°]", "Mg": "6 Br at 2.68 Å [MgBr₆ octahedron, angles 87 to 97°]", "In": "6 Br at 3.23 Å [InBr₆ octahedron]", "Br": "1 Mg at 2.68 Å, 1 Bi at 2.87 Å and 1 In at 3.23 Å"}, "lowest_mixture_of_other_formulas": [{"formula": "InBr3", "space_group": "C2/m", "share_of_atoms": 0.444, "formation_energy_eV_per_atom": -1.007, "structure_is_from": "the Materials Project"}, {"formula": "MgBr2", "space_group": "P-3m1", "share_of_atoms": 0.333, "formation_energy_eV_per_atom": -1.71, "structure_is_from": "the Materials Project"}, {"formula": "BiBr3", "space_group": "C2/m", "share_of_atoms": 0.148, "formation_energy_eV_per_atom": -0.814, "structure_is_from": "the Materials Project"}, {"formula": "Bi", "share_of_atoms": 0.074}], "energy_above_that_mixture_meV_per_atom": 68}, "notes_on_the_results": {"notes": ["The formation energy is relative to rhombohedral Bi, hcp Mg, fcc In and solid Br₂.", "No moments survive from a start with parallel spins.", "The band gap is indirect, from a point near k = (0.33, 0.33, 0.33) to Γ. The least direct gap lies at Γ. Here k is in the reciprocal axes of the conventional cell."], "on_the_method": {"known_error": "On compounds with a large volume per atom in our tests, it missed measured formation enthalpies by 0.06 eV per atom and volumes by 1.7% on average. Its competing phases and elements may have used any of our builds. Put on one zero, their energies agreed within 0.13 meV per atom in nine of ten, but about one magnetic run in fifty ended in another state."}}, "run_times": {"relaxation_and_ground_state": ["The learned potential PET-MAD, first guess at the structure, which DFT may not use (18 atoms): 8 s on 4 vCPUs (AMD EPYC).", "r²SCAN+rVV10 single point (18 atoms, 32 k-points, spin-polarised): 13 s on 16 vCPUs (Intel Xeon).", "r²SCAN+rVV10 single point (18 atoms, 12 k-points): 15 s on 4 vCPUs (Intel Xeon).", "r²SCAN+rVV10 relaxation, 2 runs (18 atoms): 13 s (75 k-points, 2 steps) and 18 s (32 k-points, 7 steps) on 16 vCPUs (Intel Xeon).", "r²SCAN+rVV10 single point with band energies, 4 runs (18 atoms, 32 k-points): from 10 s (bands at 21 k-points) to 16 s (bands at 28 k-points) on 16 vCPUs, summing to 52 s.", "r²SCAN+rVV10+SOC single point with band energies, 2 runs (18 atoms, 12 k-points): 22 s (bands at 9 k-points) and 30 s (with a search for the band edges over many further k-points) on 16 vCPUs (Intel Xeon).", "Together these used 41 vCPU-minutes."]}}